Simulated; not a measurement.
{"formula": "AgSbSO2F6", "space_group": "P2_1/c", "property": "surface energy and band edges", "of": {"face": "(1 0 -1)", "termination": "half a plane of F, with F at 0.78 Å, Sb (out of AgSbSO2) at 1.29 Å, AgSO2 (out of AgSbSO2) at 1.51 Å, F at 1.81 Å, half a plane of F at 2.58 Å and 4 F at 3.82 Å beneath it as cut"}, "method": {"name": "r²SCAN on a slab", "program": "dft"}, "notes": ["The cut isn't flat, but goes round some atoms.", "The cut breaks 9.0 Ag–F (2.53 to 2.73 Å) and 2.2 Ag–O (2.54 Å) bonds per nm², for the two new faces together.", "The slab is bare and stoichiometric. A learned potential (PET-OMat) chose its cut and starting positions, from which r²SCAN relaxed it, with its middle held.", "The values leave out spin–orbit coupling.", "The remaining notes are on the crystal's structure and ground state.", "r²SCAN puts Cu's and Ag's filled d levels too high, so such a compound's gap is typically 1 to 2 eV too narrow, and can close.", "With spin–orbit coupling a gap in r²SCAN is usually too narrow, so it needn't be nearer the real one than the gap without."], "caution": "Some of these results are doubtful; see the notes after them.", "values": {"surface_energy_J_per_m2": null, "ionisation_energy_eV": null, "electron_affinity_eV": null}, "structure": {"cell": {"a": 7.535, "b": 8.099, "c": 13.231, "beta": 123.58}, "sites": [["Ag", "4e", 0.2068, 0.2426, 0.4666], ["Sb", "4e", 0.132, 0.7407, 0.3742], ["S", "4e", 0.5019, 0.575, 0.7259], ["O", "4e", 0.3639, 0.0459, 0.6449], ["O", "4e", 0.4174, 0.0707, 0.1508], ["F", "4e", 0.0789, 0.6925, 0.4958], ["F", "4e", 0.0698, 0.5344, 0.881], ["F", "4e", 0.1588, 0.2008, 0.2479], ["F", "4e", 0.1745, 0.714, 0.7481], ["F", "4e", 0.2005, 0.5146, 0.3747], ["F", "4e", 0.4245, 0.7188, 0.9928]], "relaxed_in": "r²SCAN", "starting_structure": "a calculated one from the Materials Project", "slab": {"atoms": 132, "thickness_A": 22.6, "surface_cell": {"a": 8.1, "b": 11.03, "gamma": 90.0}}}, "ground_state": {"method": "r²SCAN", "program": "dft", "energy_above_hull_meV_per_atom": 1, "magnetic_order": "none"}, "notes_on_the_results": {"notes": ["More than 3.5 Å below the face, neighbouring atoms move 0.5 Å against each other as the slab relaxes, so it may no longer be a piece of this crystal. So its figures are unreliable, and none is given as a value.", "The remaining notes are on the crystal's structure and ground state.", "The ground state's band edges weren't searched for again with spin–orbit coupling, so its gap with that may be too wide."], "on_the_method": {"known_error": "None applies, since it gives no value."}}, "run_times": {"this_property": ["The learned potential PET-OMat, first guess at the structure, which DFT may not use (44 atoms): 17 s on 4 vCPUs (AMD EPYC).", "The learned potential PET-OMat, screening and relaxations of candidate slabs, 5 runs: from 2.7 min (at most 128 atoms, 1 face) to 10 min (at most 128 atoms, 7 faces) on 16 vCPUs (AMD EPYC), summing to 30 min.", "r²SCAN relaxation in a fixed cell, 9 runs (cell with vacuum): from 1.7 min (44 atoms, 6 k-points, 17 steps) to 6.8 min (132 atoms, 4 k-points, 13 steps) on 16 vCPUs (Intel Xeon), summing to 31 min.", "r²SCAN single point, 15 runs: from 9 s (44 atoms, 18 k-points) to 2.7 min (132 atoms, 6 k-points, cell with vacuum) on 16 vCPUs (Intel Xeon), summing to 16 min.", "r²SCAN single point with band energies, 5 runs: from 8 s (44 atoms, 18 k-points, bands at 1 k-point) to 4.7 min (132 atoms, 6 k-points, bands at 17 k-points, cell with vacuum) on 16 vCPUs (Intel Xeon), summing to 16 min.", "r²SCAN single point with band energies (44 atoms, 12 k-points, bands at 1 k-point): 41 s on 4 vCPUs (Intel Xeon).", "HSE06 single point with band energies (44 atoms, 18 k-points, bands at 3 k-points): 64 s on 32 vCPUs (Intel Xeon).", "HSE06 single point, 3 runs (88 atoms, 4 k-points, cell with vacuum): 3.4 to 5.4 min each on 16 vCPUs (Intel Xeon), summing to 13 min.", "Together these used 29 vCPU-hours.", "These runs were for 5 cuts of its faces together."]}}